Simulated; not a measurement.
{"material": "amorphous BaTiO₃ on GaN", "family": "amorphous insulators on GaN and silicon carbide", "design": {"channel": "GaN", "host": "Ti", "guest": "Ba", "share": 0.5, "nitrogen": 0}, "what": "one periodic stack of amorphous BaTiO₃ and GaN(0001), with two interfaces", "formula": "Ba20Ga120Ti20H18N120O69", "method": "Quenched from the melt with the learned potential PET-MAD, and partly relaxed in r²SCAN with the channel's inner planes held. The barriers use this stack's line-up, HSE06 edges for the channel, and dielectric-dependent PBE0 edges for the vibrating glass. The channel is two mirrored halves, whose backs are capped with hydrogen and face each other across a gap.", "check_against_measurements": {"summary": "Barriers for holes were compared with 18 photoemission values from three groups, mostly of simple oxides on GaN. A change of insulator within one group's values was 0.63 eV off, against 1.03 eV for predicting no change, but among the metal oxides alone it was hardly better than predicting no change. Barriers for electrons failed the same check (1.6 eV off, no better than no change), and oxynitrides, the interface's own dipole and the other properties are unchecked.", "properties": {"barrier for holes": {"bar": "missed, with an error in a change of 0.63 eV, where 0.5 was allowed and predicting no change gives 1.03", "least_change_taken_as_resolved": "0.65 eV"}}, "failed": {"barrier for electrons": "an error in a change of 1.63 eV, against a bar of 0.50 and 1.60 for predicting no change"}}, "known_limit": "Against 12 measured cases on GaN and SiC, ten of this method's conduction edges were within about 0.8 eV, as often high as low. MgO's was about 3 eV too low, and that of an oxide of Al and Ti 1.5 eV too high. So a change in the barrier for electrons between insulators was no better than predicting none.", "caveats": ["By our own rule, a cell is partly crystallised if its cations' strongest Bragg peak is over half a perfect crystal's. Glassy ones have 0.15 to 0.4 of it, and some lie between.", "The hybrid's gaps of these glasses can miss those of real films by about 2 eV either way. Silica's is 9.9 eV against a measured 8.9 (Afanas'ev and Stesmans, 2000), and MgO's barriers on GaN are 2.3 eV for holes and 0.1 for electrons, against a measured 1.2 and 2.8 (Supardan and colleagues, 2019)."], "against_photoemission": "This very pair wasn't compared. In the check's TiO₂ on GaN, the insulator's conduction edge over the channel's valence edge is 0.53 eV above one group's measured value, and the barrier for holes is 0.34 eV above one group's measured value. This design may miss by another amount.", "quench_ps": 13.8, "partly_crystallised": false, "strongest_bragg_peak_of_the_cations": 0.24, "barriers_ev": {"electrons": 1.931, "holes": 0.804}, "r2scan_gap_at_one_k_point_ev": 2.132, "largest_force_left_ev_angstrom": 0.095, "structure_from_learned_potential": {"lattice_angstrom": [[9.567, 5.524, 0.0], [-9.567, 5.524, 0.0], [0.0, 0.0, 50.729]], "sites_fractional": [["Ga", 0.0025, 0.5021, 0.554], ["Ga", 0.1695, 0.841, 0.5539], ["Ga", 0.9973, 0.0015, 0.5523], ["Ga", 0.1818, 0.3346, 0.5512], ["Ga", 0.3335, 0.6724, 0.5538], ["Ga", 0.3317, 0.1829, 0.551], ["Ga", 0.4827, 0.4854, 0.551], ["Ga", 0.6629, 0.8292, 0.5535], ["Ga", 0.5004, 0.9983, 0.5542], ["Ga", 0.6664, 0.3315, 0.5508], ["Ga", 0.8333, 0.6662, 0.5529], ["Ga", 0.8344, 0.1648, 0.5542], ["N", 0.166, 0.6715, 0.5415], ["N", 0.3358, 0.011, 0.5421], ["N", 0.16, 0.1625, 0.5382], ["N", 0.3319, 0.5088, 0.5388], ["N", 0.4998, 0.8334, 0.5398], ["N", 0.5045, 0.3342, 0.5383], ["N", 0.6591, 0.6576, 0.5419], ["N", 0.829, 0.9973, 0.541], ["N", 0.668, 0.1641, 0.5404], ["N", 0.8354, 0.5005, 0.5404], ["N", 0.9995, 0.8347, 0.5402], ["N", 0.0074, 0.3339, 0.5423], ["Ga", 0.1667, 0.6673, 0.5025], ["Ga", 0.3341, 0.0013, 0.5025], ["Ga", 0.1654, 0.1656, 0.5005], ["Ga", 0.3331, 0.5019, 0.5009], ["Ga", 0.5, 0.8332, 0.502], ["Ga", 0.501, 0.3334, 0.5004], ["Ga", 0.666, 0.6658, 0.5024], ["Ga", 0.8325, 0.9998, 0.5021], ["Ga", 0.6665, 0.1652, 0.502], ["Ga", 0.8341, 0.5006, 0.5019], ["Ga", 0.0005, 0.8337, 0.5019], ["Ga", 0.0007, 0.3333, 0.5026], ["N", 0.0, 0.5, 0.4893], ["N", 0.1667, 0.8333, 0.4893], ["N", 0.0, 0.0, 0.4893], ["N", 0.1667, 0.3333, 0.4893], ["N", 0.3333, 0.6667, 0.4893], ["N", 0.3333, 0.1667, 0.4893], ["N", 0.5, 0.5, 0.4893], ["N", 0.6667, 0.8333, 0.4893], ["N", 0.5, 0.0, 0.4893], ["N", 0.6667, 0.3333, 0.4893], ["N", 0.8333, 0.6667, 0.4893], ["N", 0.8333, 0.1667, 0.4893], ["Ga", 0.0, 0.5, 0.4507], ["Ga", 0.1667, 0.8333, 0.4507], ["Ga", 0.0, 0.0, 0.4507], ["Ga", 0.1667, 0.3333, 0.4507], ["Ga", 0.3333, 0.6667, 0.4507], ["Ga", 0.3333, 0.1667, 0.4507], ["Ga", 0.5, 0.5, 0.4507], ["Ga", 0.6667, 0.8333, 0.4507], ["Ga", 0.5, 0.0, 0.4507], ["Ga", 0.6667, 0.3333, 0.4507], ["Ga", 0.8333, 0.6667, 0.4507], ["Ga", 0.8333, 0.1667, 0.4507], ["N", 0.1667, 0.6667, 0.4381], ["N", 0.3333, 1.0, 0.4381], ["N", 0.1667, 0.1667, 0.4381], ["N", 0.3333, 0.5, 0.4381], ["N", 0.5, 0.8333, 0.4381], ["N", 0.5, 0.3333, 0.4381], ["N", 0.6667, 0.6667, 0.4381], ["N", 0.8333, 1.0, 0.4381], ["N", 0.6667, 0.1667, 0.4381], ["N", 0.8333, 0.5, 0.4381], ["N", 0.0, 0.8333, 0.4381], ["N", 1.0, 0.3333, 0.4381], ["Ga", 0.1667, 0.6667, 0.3995], ["Ga", 0.3333, 1.0, 0.3995], ["Ga", 0.1667, 0.1667, 0.3995], ["Ga", 0.3333, 0.5, 0.3995], ["Ga", 0.5, 0.8333, 0.3995], ["Ga", 0.5, 0.3333, 0.3995], ["Ga", 0.6667, 0.6667, 0.3995], ["Ga", 0.8333, 1.0, 0.3995], ["Ga", 0.6667, 0.1667, 0.3995], ["Ga", 0.8333, 0.5, 0.3995], ["Ga", 0.0, 0.8333, 0.3995], ["Ga", 1.0, 0.3333, 0.3995], ["N", 0.0, 0.5, 0.3869], ["N", 0.1667, 0.8333, 0.3869], ["N", 0.0, 0.0, 0.3869], ["N", 0.1667, 0.3333, 0.3869], ["N", 0.3333, 0.6667, 0.3869], ["N", 0.3333, 0.1667, 0.3869], ["N", 0.5, 0.5, 0.3869], ["N", 0.6667, 0.8333, 0.3869], ["N", 0.5, 0.0, 0.3869], ["N", 0.6667, 0.3333, 0.3869], ["N", 0.8333, 0.6667, 0.3869], ["N", 0.8333, 0.1667, 0.3869], ["Ga", 0.0, 0.5, 0.3483], ["Ga", 0.1667, 0.8333, 0.3483], ["Ga", 0.0, 0.0, 0.3483], ["Ga", 0.1667, 0.3333, 0.3483], ["Ga", 0.3333, 0.6667, 0.3483], ["Ga", 0.3333, 0.1667, 0.3483], ["Ga", 0.5, 0.5, 0.3483], ["Ga", 0.6667, 0.8333, 0.3483], ["Ga", 0.5, 0.0, 0.3483], ["Ga", 0.6667, 0.3333, 0.3483], ["Ga", 0.8333, 0.6667, 0.3483], ["Ga", 0.8333, 0.1667, 0.3483], ["N", 0.1667, 0.6667, 0.3357], ["N", 0.3333, 1.0, 0.3357], ["N", 0.1667, 0.1667, 0.3357], ["N", 0.3333, 0.5, 0.3357], ["N", 0.5, 0.8333, 0.3357], ["N", 0.5, 0.3333, 0.3357], ["N", 0.6667, 0.6667, 0.3357], ["N", 0.8333, 1.0, 0.3357], ["N", 0.6667, 0.1667, 0.3357], ["N", 0.8333, 0.5, 0.3357], ["N", 0.0, 0.8333, 0.3357], ["N", 1.0, 0.3333, 0.3357], ["H", 0.3333, 1.0, 0.3156], ["H", 0.1667, 0.1667, 0.3156], ["H", 0.3333, 0.5, 0.3156], ["H", 0.5, 0.8333, 0.3156], ["H", 0.6667, 0.6667, 0.3156], ["H", 0.6667, 0.1667, 0.3156], ["H", 0.8333, 0.5, 0.3156], ["H", 0.0, 0.8333, 0.3156], ["H", 1.0, 0.3333, 0.3156], ["Ga", 0.0006, 0.5002, 0.9991], ["Ga", 0.1616, 0.8333, 0.9988], ["Ga", 0.9994, 0.0016, 0.0011], ["Ga", 0.1688, 0.3325, 0.0004], ["Ga", 0.3308, 0.668, 0.0011], ["Ga", 0.3316, 0.1647, 0.0014], ["Ga", 0.5002, 0.5005, 0.0004], ["Ga", 0.6637, 0.8333, 0.9991], ["Ga", 0.4995, 0.002, 0.0022], ["Ga", 0.6665, 0.3312, 0.0003], ["Ga", 0.8315, 0.6662, 0.9998], ["Ga", 0.8319, 0.1654, 0.0009], ["N", 0.1626, 0.6671, 0.0126], ["N", 0.3288, 0.9976, 0.0132], ["N", 0.1657, 0.1663, 0.0133], ["N", 0.3332, 0.501, 0.0124], ["N", 0.5005, 0.8335, 0.0131], ["N", 0.4999, 0.3333, 0.0132], ["N", 0.6656, 0.6674, 0.0124], ["N", 0.8305, 0.9986, 0.0128], ["N", 0.6674, 0.1672, 0.0135], ["N", 0.8335, 0.5001, 0.0117], ["N", 0.9979, 0.833, 0.0127], ["N", 0.001, 0.3339, 0.0126], ["Ga", 0.1658, 0.6669, 0.051], ["Ga", 0.3321, 0.9992, 0.0514], ["Ga", 0.1665, 0.1667, 0.0515], ["Ga", 0.3335, 0.5001, 0.0511], ["Ga", 0.5008, 0.8332, 0.0514], ["Ga", 0.5003, 0.3335, 0.0513], ["Ga", 0.6668, 0.6671, 0.051], ["Ga", 0.8326, 0.9995, 0.0512], ["Ga", 0.6671, 0.1671, 0.0516], ["Ga", 0.8337, 0.5002, 0.0507], ["Ga", 0.0002, 0.8331, 0.0511], ["Ga", 0.0003, 0.3338, 0.051], ["N", 0.0, 0.5, 0.0638], ["N", 0.1667, 0.8333, 0.0638], ["N", 0.0, 0.0, 0.0638], ["N", 0.1667, 0.3333, 0.0638], ["N", 0.3333, 0.6667, 0.0638], ["N", 0.3333, 0.1667, 0.0638], ["N", 0.5, 0.5, 0.0638], ["N", 0.6667, 0.8333, 0.0638], ["N", 0.5, 0.0, 0.0638], ["N", 0.6667, 0.3333, 0.0638], ["N", 0.8333, 0.6667, 0.0638], ["N", 0.8333, 0.1667, 0.0638], ["Ga", 0.0, 0.5, 0.1024], ["Ga", 0.1667, 0.8333, 0.1024], ["Ga", 0.0, 0.0, 0.1024], ["Ga", 0.1667, 0.3333, 0.1024], ["Ga", 0.3333, 0.6667, 0.1024], ["Ga", 0.3333, 0.1667, 0.1024], ["Ga", 0.5, 0.5, 0.1024], ["Ga", 0.6667, 0.8333, 0.1024], ["Ga", 0.5, 0.0, 0.1024], ["Ga", 0.6667, 0.3333, 0.1024], ["Ga", 0.8333, 0.6667, 0.1024], ["Ga", 0.8333, 0.1667, 0.1024], ["N", 0.1667, 0.6667, 0.115], ["N", 0.3333, 1.0, 0.115], ["N", 0.1667, 0.1667, 0.115], ["N", 0.3333, 0.5, 0.115], ["N", 0.5, 0.8333, 0.115], ["N", 0.5, 0.3333, 0.115], ["N", 0.6667, 0.6667, 0.115], ["N", 0.8333, 1.0, 0.115], ["N", 0.6667, 0.1667, 0.115], ["N", 0.8333, 0.5, 0.115], ["N", 0.0, 0.8333, 0.115], ["N", 1.0, 0.3333, 0.115], ["Ga", 0.1667, 0.6667, 0.1536], ["Ga", 0.3333, 1.0, 0.1536], ["Ga", 0.1667, 0.1667, 0.1536], ["Ga", 0.3333, 0.5, 0.1536], ["Ga", 0.5, 0.8333, 0.1536], ["Ga", 0.5, 0.3333, 0.1536], ["Ga", 0.6667, 0.6667, 0.1536], ["Ga", 0.8333, 1.0, 0.1536], ["Ga", 0.6667, 0.1667, 0.1536], ["Ga", 0.8333, 0.5, 0.1536], ["Ga", 0.0, 0.8333, 0.1536], ["Ga", 1.0, 0.3333, 0.1536], ["N", 0.0, 0.5, 0.1662], ["N", 0.1667, 0.8333, 0.1662], ["N", 0.0, 0.0, 0.1662], ["N", 0.1667, 0.3333, 0.1662], ["N", 0.3333, 0.6667, 0.1662], ["N", 0.3333, 0.1667, 0.1662], ["N", 0.5, 0.5, 0.1662], ["N", 0.6667, 0.8333, 0.1662], ["N", 0.5, 0.0, 0.1662], ["N", 0.6667, 0.3333, 0.1662], ["N", 0.8333, 0.6667, 0.1662], ["N", 0.8333, 0.1667, 0.1662], ["Ga", 0.0, 0.5, 0.2048], ["Ga", 0.1667, 0.8333, 0.2048], ["Ga", 0.0, 0.0, 0.2048], ["Ga", 0.1667, 0.3333, 0.2048], ["Ga", 0.3333, 0.6667, 0.2048], ["Ga", 0.3333, 0.1667, 0.2048], ["Ga", 0.5, 0.5, 0.2048], ["Ga", 0.6667, 0.8333, 0.2048], ["Ga", 0.5, 0.0, 0.2048], ["Ga", 0.6667, 0.3333, 0.2048], ["Ga", 0.8333, 0.6667, 0.2048], ["Ga", 0.8333, 0.1667, 0.2048], ["N", 0.1667, 0.6667, 0.2174], ["N", 0.3333, 1.0, 0.2174], ["N", 0.1667, 0.1667, 0.2174], ["N", 0.3333, 0.5, 0.2174], ["N", 0.5, 0.8333, 0.2174], ["N", 0.5, 0.3333, 0.2174], ["N", 0.6667, 0.6667, 0.2174], ["N", 0.8333, 1.0, 0.2174], ["N", 0.6667, 0.1667, 0.2174], ["N", 0.8333, 0.5, 0.2174], ["N", 0.0, 0.8333, 0.2174], ["N", 1.0, 0.3333, 0.2174], ["H", 0.3333, 1.0, 0.2375], ["H", 0.1667, 0.1667, 0.2375], ["H", 0.3333, 0.5, 0.2375], ["H", 0.5, 0.8333, 0.2375], ["H", 0.6667, 0.6667, 0.2375], ["H", 0.6667, 0.1667, 0.2375], ["H", 0.8333, 0.5, 0.2375], ["H", 0.0, 0.8333, 0.2375], ["H", 1.0, 0.3333, 0.2375], ["O", 0.8421, 0.1783, 0.9644], ["Ti", 0.505, 0.8059, 0.6072], ["O", 0.3327, 0.6927, 0.9654], ["O", 0.3329, 0.4077, 0.7492], ["O", 0.8576, 0.9758, 0.7958], ["O", 0.0031, 0.4829, 0.9622], ["O", 0.4617, 0.3013, 0.9175], ["Ti", 0.1663, 0.9743, 0.7643], ["Ba", 0.6526, 0.1263, 0.9272], ["O", 0.959, 0.573, 0.6719], ["Ti", 0.877, 0.3285, 0.7778], ["Ti", 0.9236, 0.8504, 0.7956], ["Ba", 0.6675, 0.3649, 0.6787], ["O", 0.1568, 0.3217, 0.9636], ["O", 0.8379, 0.7169, 0.8196], ["O", 0.5617, 0.3118, 0.8601], ["O", 0.2917, 0.9265, 0.7709], ["O", 0.0157, 0.0195, 0.5886], ["O", 0.4993, 0.3673, 0.6416], ["O", 0.8311, 0.1828, 0.5907], ["O", 0.1201, 0.2434, 0.8107], ["Ba", 0.5071, 0.0463, 0.7354], ["O", 0.9072, 0.499, 0.7827], ["Ti", 0.7032, 0.7851, 0.6949], ["O", 0.6468, 0.3179, 0.9641], ["O", 0.5121, 0.6123, 0.8397], ["O", 0.8635, 0.946, 0.69], ["Ti", 0.3371, 0.85, 0.9516], ["Ba", 0.6626, 0.4907, 0.7551], ["O", 0.996, 0.8451, 0.636], ["Ba", 0.3096, 0.4154, 0.6268], ["O", 0.9804, 0.8201, 0.7621], ["Ti", 0.8126, 0.3295, 0.6016], ["O", 0.5008, 0.4874, 0.9638], ["O", 0.6435, 0.6913, 0.7277], ["O", 0.2972, 0.8438, 0.6636], ["O", 0.1034, 0.9604, 0.804], ["Ba", 0.1643, 0.1383, 0.9274], ["Ti", 0.9316, 0.13, 0.8167], ["Ba", 0.1741, 0.6488, 0.7615], ["Ba", 0.9355, 0.606, 0.9243], ["O", 0.3373, 0.6634, 0.5899], ["O", 0.652, 0.8141, 0.59], ["O", 0.307, 0.5091, 0.7957], ["O", 0.6987, 0.9652, 0.7431], ["O", 0.0012, 0.2894, 0.9169], ["O", 0.8749, 0.8498, 0.9159], ["Ti", 0.3031, 0.2312, 0.7303], ["Ti", 0.4794, 0.9061, 0.6683], ["O", 0.2162, 0.0265, 0.7285], ["O", 0.8545, 0.249, 0.8116], ["Ba", 0.7633, 0.4633, 0.8284], ["O", 0.3368, 0.1821, 0.9651], ["O", 0.8581, 0.6993, 0.5887], ["O", 0.549, 0.8015, 0.6857], ["Ba", 0.0644, 0.3421, 0.8685], ["Ti", 0.003, 0.3235, 0.951], ["Ba", 0.05, 0.8366, 0.6851], ["Ti", 0.4895, 0.5655, 0.8048], ["O", 0.3324, 0.3347, 0.5757], ["O", 0.4784, 0.6762, 0.6321], ["O", 0.7244, 0.657, 0.6783], ["O", 0.677, 0.8318, 0.962], ["Ti", 0.2065, 0.3403, 0.7769], ["O", 0.3052, 0.5534, 0.8839], ["O", 0.5487, 0.0747, 0.6824], ["Ti", 0.0082, 0.8624, 0.6017], ["O", 0.4892, 0.0005, 0.9662], ["O", 0.6556, 0.3207, 0.5872], ["O", 0.7352, 0.3654, 0.9097], ["O", 0.8847, 0.2819, 0.6874], ["O", 0.9768, 0.4854, 0.5905], ["Ba", 0.4543, 0.6399, 0.9291], ["O", 0.7692, 0.2993, 0.6351], ["O", 0.164, 0.8568, 0.5904], ["O", 0.7343, 0.2561, 0.7561], ["Ba", 0.4701, 0.1316, 0.6225], ["O", 0.2153, 0.1707, 0.7676], ["Ti", 0.4104, 0.497, 0.8686], ["O", 0.6113, 0.6994, 0.7824], ["Ba", 0.8309, 0.1065, 0.6483], ["O", 0.9911, 0.9955, 0.9645], ["O", 0.0467, 0.3382, 0.7652], ["O", 0.4882, 0.2931, 0.7241], ["Ba", 0.3467, 0.5401, 0.7039], ["O", 0.5668, 0.9503, 0.6358], ["Ba", 0.7748, 0.7838, 0.865], ["Ti", 0.0255, 0.4632, 0.6838], ["O", 0.9142, 0.0819, 0.8502], ["O", 0.4229, 0.7504, 0.7441], ["Ba", 0.3173, 0.1823, 0.8268], ["O", 0.3902, 0.8607, 0.9192], ["O", 0.7965, 0.5668, 0.8753], ["O", 0.5556, 0.5467, 0.8917], ["O", 0.4834, 0.9581, 0.5891], ["Ba", 0.686, 0.6234, 0.6287], ["Ti", 0.6319, 0.4143, 0.8889], ["Ba", 0.9379, 0.1554, 0.7235], ["O", 0.8385, 0.6867, 0.9633], ["Ba", 0.143, 0.6615, 0.6278], ["O", 0.2123, 0.2595, 0.705], ["Ti", 0.5948, 0.7888, 0.7514], ["Ti", 0.4978, 0.3289, 0.9516], ["O", 0.1691, 0.8361, 0.9619], ["Ti", 0.8408, 0.8431, 0.95], ["O", 0.2802, 0.3156, 0.8635], ["O", 0.5199, 0.4213, 0.8009], ["O", 0.1171, 0.5315, 0.715], ["O", 0.1534, 0.4703, 0.6598]]}, "structure_after_r2scan": {"lattice_angstrom": [[9.567, 5.524, 0.0], [-9.567, 5.524, 0.0], [0.0, 0.0, 50.729]], "sites_fractional": [["Ga", 0.0029, 0.5014, 0.5542], ["Ga", 0.1701, 0.8385, 0.5537], ["Ga", 0.9991, 0.0005, 0.553], ["Ga", 0.1822, 0.3345, 0.5516], ["Ga", 0.3333, 0.6713, 0.5535], ["Ga", 0.3321, 0.1821, 0.5514], ["Ga", 0.4836, 0.4851, 0.5515], ["Ga", 0.6627, 0.8276, 0.5537], ["Ga", 0.5013, 0.9969, 0.5545], ["Ga", 0.6668, 0.3308, 0.5511], ["Ga", 0.8343, 0.6655, 0.5529], ["Ga", 0.8346, 0.1642, 0.5544], ["N", 0.1659, 0.6697, 0.5411], ["N", 0.3364, 0.0098, 0.5422], ["N", 0.1609, 0.1624, 0.5385], ["N", 0.3329, 0.5077, 0.5388], ["N", 0.5004, 0.8323, 0.5398], ["N", 0.5046, 0.3334, 0.5385], ["N", 0.6602, 0.657, 0.5418], ["N", 0.8303, 0.9964, 0.5414], ["N", 0.6686, 0.1637, 0.5404], ["N", 0.8358, 0.4994, 0.5404], ["N", 0.0005, 0.8342, 0.5402], ["N", 0.0075, 0.3333, 0.5423], ["Ga", 0.1665, 0.6669, 0.5024], ["Ga", 0.3342, 0.0014, 0.5028], ["Ga", 0.1654, 0.1656, 0.5008], ["Ga", 0.3333, 0.5019, 0.501], ["Ga", 0.5001, 0.8331, 0.502], ["Ga", 0.501, 0.3334, 0.5007], ["Ga", 0.6659, 0.6655, 0.5025], ["Ga", 0.8327, 0.9997, 0.5025], ["Ga", 0.6665, 0.1652, 0.5022], ["Ga", 0.8342, 0.5005, 0.5021], ["Ga", 0.0006, 0.8337, 0.5021], ["Ga", 0.0009, 0.3334, 0.5028], ["N", 0.0, 0.5, 0.4893], ["N", 0.1667, 0.8333, 0.4893], ["N", 0.0, 0.0, 0.4893], ["N", 0.1667, 0.3333, 0.4893], ["N", 0.3333, 0.6667, 0.4893], ["N", 0.3333, 0.1667, 0.4893], ["N", 0.5, 0.5, 0.4893], ["N", 0.6667, 0.8333, 0.4893], ["N", 0.5, 0.0, 0.4893], ["N", 0.6667, 0.3333, 0.4893], ["N", 0.8333, 0.6667, 0.4893], ["N", 0.8333, 0.1667, 0.4893], ["Ga", 0.0, 0.5, 0.4507], ["Ga", 0.1667, 0.8333, 0.4507], ["Ga", 0.0, 0.0, 0.4507], ["Ga", 0.1667, 0.3333, 0.4507], ["Ga", 0.3333, 0.6667, 0.4507], ["Ga", 0.3333, 0.1667, 0.4507], ["Ga", 0.5, 0.5, 0.4507], ["Ga", 0.6667, 0.8333, 0.4507], ["Ga", 0.5, 0.0, 0.4507], ["Ga", 0.6667, 0.3333, 0.4507], ["Ga", 0.8333, 0.6667, 0.4507], ["Ga", 0.8333, 0.1667, 0.4507], ["N", 0.1667, 0.6667, 0.4381], ["N", 0.3333, 1.0, 0.4381], ["N", 0.1667, 0.1667, 0.4381], ["N", 0.3333, 0.5, 0.4381], ["N", 0.5, 0.8333, 0.4381], ["N", 0.5, 0.3333, 0.4381], ["N", 0.6667, 0.6667, 0.4381], ["N", 0.8333, 1.0, 0.4381], ["N", 0.6667, 0.1667, 0.4381], ["N", 0.8333, 0.5, 0.4381], ["N", 0.0, 0.8333, 0.4381], ["N", 1.0, 0.3333, 0.4381], ["Ga", 0.1667, 0.6667, 0.3995], ["Ga", 0.3333, 1.0, 0.3995], ["Ga", 0.1667, 0.1667, 0.3995], ["Ga", 0.3333, 0.5, 0.3995], ["Ga", 0.5, 0.8333, 0.3995], ["Ga", 0.5, 0.3333, 0.3995], ["Ga", 0.6667, 0.6667, 0.3995], ["Ga", 0.8333, 1.0, 0.3995], ["Ga", 0.6667, 0.1667, 0.3995], ["Ga", 0.8333, 0.5, 0.3995], ["Ga", 0.0, 0.8333, 0.3995], ["Ga", 1.0, 0.3333, 0.3995], ["N", 0.0, 0.5, 0.3869], ["N", 0.1667, 0.8333, 0.3869], ["N", 0.0, 0.0, 0.3869], ["N", 0.1667, 0.3333, 0.3869], ["N", 0.3333, 0.6667, 0.3869], ["N", 0.3333, 0.1667, 0.3869], ["N", 0.5, 0.5, 0.3869], ["N", 0.6667, 0.8333, 0.3869], ["N", 0.5, 0.0, 0.3869], ["N", 0.6667, 0.3333, 0.3869], ["N", 0.8333, 0.6667, 0.3869], ["N", 0.8333, 0.1667, 0.3869], ["Ga", 0.0, 0.5, 0.3483], ["Ga", 0.1667, 0.8333, 0.3483], ["Ga", 0.0, 0.0, 0.3483], ["Ga", 0.1667, 0.3333, 0.3483], ["Ga", 0.3333, 0.6667, 0.3483], ["Ga", 0.3333, 0.1667, 0.3483], ["Ga", 0.5, 0.5, 0.3483], ["Ga", 0.6667, 0.8333, 0.3483], ["Ga", 0.5, 0.0, 0.3483], ["Ga", 0.6667, 0.3333, 0.3483], ["Ga", 0.8333, 0.6667, 0.3483], ["Ga", 0.8333, 0.1667, 0.3483], ["N", 0.1667, 0.6667, 0.3357], ["N", 0.3333, 1.0, 0.3357], ["N", 0.1667, 0.1667, 0.3357], ["N", 0.3333, 0.5, 0.3357], ["N", 0.5, 0.8333, 0.3357], ["N", 0.5, 0.3333, 0.3357], ["N", 0.6667, 0.6667, 0.3357], ["N", 0.8333, 1.0, 0.3357], ["N", 0.6667, 0.1667, 0.3357], ["N", 0.8333, 0.5, 0.3357], ["N", 0.0, 0.8333, 0.3357], ["N", 1.0, 0.3333, 0.3357], ["H", 0.3333, 1.0, 0.3156], ["H", 0.1667, 0.1667, 0.3156], ["H", 0.3333, 0.5, 0.3156], ["H", 0.5, 0.8333, 0.3156], ["H", 0.6667, 0.6667, 0.3156], ["H", 0.6667, 0.1667, 0.3156], ["H", 0.8333, 0.5, 0.3156], ["H", 0.0, 0.8333, 0.3156], ["H", 1.0, 0.3333, 0.3156], ["Ga", 0.0019, 0.5005, 0.999], ["Ga", 0.1631, 0.8334, 0.9987], ["Ga", 0.0009, 0.0017, 0.0009], ["Ga", 0.1693, 0.3326, 0.0004], ["Ga", 0.3323, 0.6679, 0.0009], ["Ga", 0.3326, 0.1651, 0.0012], ["Ga", 0.5013, 0.501, 0.0001], ["Ga", 0.6656, 0.8338, 0.999], ["Ga", 0.5004, 0.0017, 0.002], ["Ga", 0.6674, 0.3315, 0.0005], ["Ga", 0.8329, 0.6666, 0.9999], ["Ga", 0.8331, 0.1657, 0.0005], ["N", 0.1645, 0.6674, 0.0125], ["N", 0.3302, 0.998, 0.0131], ["N", 0.1668, 0.1665, 0.0132], ["N", 0.3342, 0.5011, 0.0123], ["N", 0.5018, 0.8336, 0.013], ["N", 0.5008, 0.3338, 0.0132], ["N", 0.6668, 0.6678, 0.0124], ["N", 0.8322, 0.9991, 0.0126], ["N", 0.6684, 0.167, 0.0133], ["N", 0.8348, 0.5005, 0.0118], ["N", 0.9996, 0.8334, 0.0126], ["N", 0.0016, 0.334, 0.0126], ["Ga", 0.1659, 0.6669, 0.0509], ["Ga", 0.3322, 0.9993, 0.0513], ["Ga", 0.1666, 0.1667, 0.0515], ["Ga", 0.3336, 0.5001, 0.051], ["Ga", 0.5009, 0.8333, 0.0512], ["Ga", 0.5002, 0.3336, 0.0513], ["Ga", 0.6668, 0.6671, 0.0509], ["Ga", 0.8328, 0.9996, 0.051], ["Ga", 0.6672, 0.1669, 0.0515], ["Ga", 0.834, 0.5004, 0.0507], ["Ga", 0.0004, 0.8333, 0.051], ["Ga", 0.0003, 0.3338, 0.051], ["N", 0.0, 0.5, 0.0638], ["N", 0.1667, 0.8333, 0.0638], ["N", 0.0, 0.0, 0.0638], ["N", 0.1667, 0.3333, 0.0638], ["N", 0.3333, 0.6667, 0.0638], ["N", 0.3333, 0.1667, 0.0638], ["N", 0.5, 0.5, 0.0638], ["N", 0.6667, 0.8333, 0.0638], ["N", 0.5, 0.0, 0.0638], ["N", 0.6667, 0.3333, 0.0638], ["N", 0.8333, 0.6667, 0.0638], ["N", 0.8333, 0.1667, 0.0638], ["Ga", 0.0, 0.5, 0.1024], ["Ga", 0.1667, 0.8333, 0.1024], ["Ga", 0.0, 0.0, 0.1024], ["Ga", 0.1667, 0.3333, 0.1024], ["Ga", 0.3333, 0.6667, 0.1024], ["Ga", 0.3333, 0.1667, 0.1024], ["Ga", 0.5, 0.5, 0.1024], ["Ga", 0.6667, 0.8333, 0.1024], ["Ga", 0.5, 0.0, 0.1024], ["Ga", 0.6667, 0.3333, 0.1024], ["Ga", 0.8333, 0.6667, 0.1024], ["Ga", 0.8333, 0.1667, 0.1024], ["N", 0.1667, 0.6667, 0.115], ["N", 0.3333, 1.0, 0.115], ["N", 0.1667, 0.1667, 0.115], ["N", 0.3333, 0.5, 0.115], ["N", 0.5, 0.8333, 0.115], ["N", 0.5, 0.3333, 0.115], ["N", 0.6667, 0.6667, 0.115], ["N", 0.8333, 1.0, 0.115], ["N", 0.6667, 0.1667, 0.115], ["N", 0.8333, 0.5, 0.115], ["N", 0.0, 0.8333, 0.115], ["N", 1.0, 0.3333, 0.115], ["Ga", 0.1667, 0.6667, 0.1536], ["Ga", 0.3333, 1.0, 0.1536], ["Ga", 0.1667, 0.1667, 0.1536], ["Ga", 0.3333, 0.5, 0.1536], ["Ga", 0.5, 0.8333, 0.1536], ["Ga", 0.5, 0.3333, 0.1536], ["Ga", 0.6667, 0.6667, 0.1536], ["Ga", 0.8333, 1.0, 0.1536], ["Ga", 0.6667, 0.1667, 0.1536], ["Ga", 0.8333, 0.5, 0.1536], ["Ga", 0.0, 0.8333, 0.1536], ["Ga", 1.0, 0.3333, 0.1536], ["N", 0.0, 0.5, 0.1662], ["N", 0.1667, 0.8333, 0.1662], ["N", 0.0, 0.0, 0.1662], ["N", 0.1667, 0.3333, 0.1662], ["N", 0.3333, 0.6667, 0.1662], ["N", 0.3333, 0.1667, 0.1662], ["N", 0.5, 0.5, 0.1662], ["N", 0.6667, 0.8333, 0.1662], ["N", 0.5, 0.0, 0.1662], ["N", 0.6667, 0.3333, 0.1662], ["N", 0.8333, 0.6667, 0.1662], ["N", 0.8333, 0.1667, 0.1662], ["Ga", 0.0, 0.5, 0.2048], ["Ga", 0.1667, 0.8333, 0.2048], ["Ga", 0.0, 0.0, 0.2048], ["Ga", 0.1667, 0.3333, 0.2048], ["Ga", 0.3333, 0.6667, 0.2048], ["Ga", 0.3333, 0.1667, 0.2048], ["Ga", 0.5, 0.5, 0.2048], ["Ga", 0.6667, 0.8333, 0.2048], ["Ga", 0.5, 0.0, 0.2048], ["Ga", 0.6667, 0.3333, 0.2048], ["Ga", 0.8333, 0.6667, 0.2048], ["Ga", 0.8333, 0.1667, 0.2048], ["N", 0.1667, 0.6667, 0.2174], ["N", 0.3333, 1.0, 0.2174], ["N", 0.1667, 0.1667, 0.2174], ["N", 0.3333, 0.5, 0.2174], ["N", 0.5, 0.8333, 0.2174], ["N", 0.5, 0.3333, 0.2174], ["N", 0.6667, 0.6667, 0.2174], ["N", 0.8333, 1.0, 0.2174], ["N", 0.6667, 0.1667, 0.2174], ["N", 0.8333, 0.5, 0.2174], ["N", 0.0, 0.8333, 0.2174], ["N", 1.0, 0.3333, 0.2174], ["H", 0.3333, 1.0, 0.2375], ["H", 0.1667, 0.1667, 0.2375], ["H", 0.3333, 0.5, 0.2375], ["H", 0.5, 0.8333, 0.2375], ["H", 0.6667, 0.6667, 0.2375], ["H", 0.6667, 0.1667, 0.2375], ["H", 0.8333, 0.5, 0.2375], ["H", 0.0, 0.8333, 0.2375], ["H", 1.0, 0.3333, 0.2375], ["O", 0.8442, 0.1783, 0.9641], ["Ti", 0.5, 0.7958, 0.6072], ["O", 0.3361, 0.6904, 0.9649], ["O", 0.343, 0.3978, 0.7489], ["O", 0.8802, 0.9673, 0.7979], ["O", 0.0056, 0.4837, 0.9623], ["O", 0.4678, 0.2991, 0.9177], ["Ti", 0.1894, 0.9673, 0.7649], ["Ba", 0.6529, 0.1283, 0.9278], ["O", 0.9652, 0.5682, 0.6758], ["Ti", 0.8958, 0.3205, 0.7804], ["Ti", 0.9501, 0.8453, 0.7968], ["Ba", 0.6741, 0.3663, 0.6791], ["O", 0.1569, 0.3203, 0.9638], ["O", 0.8622, 0.7102, 0.8204], ["O", 0.5756, 0.3077, 0.8613], ["O", 0.3138, 0.917, 0.7707], ["O", 0.0244, 0.0145, 0.5891], ["O", 0.4954, 0.3557, 0.6413], ["O", 0.8324, 0.1826, 0.5907], ["O", 0.1432, 0.2357, 0.8116], ["Ba", 0.5305, 0.044, 0.7366], ["O", 0.9405, 0.4948, 0.786], ["Ti", 0.7122, 0.7756, 0.6938], ["O", 0.6477, 0.3163, 0.9644], ["O", 0.5262, 0.6122, 0.8396], ["O", 0.8736, 0.9368, 0.6891], ["Ti", 0.338, 0.8468, 0.9514], ["Ba", 0.6832, 0.4825, 0.7566], ["O", 0.0117, 0.8325, 0.6363], ["Ba", 0.2999, 0.3954, 0.6282], ["O", 0.0017, 0.816, 0.7628], ["Ti", 0.8151, 0.3291, 0.6019], ["O", 0.5015, 0.488, 0.9636], ["O", 0.6667, 0.689, 0.7272], ["O", 0.3013, 0.8383, 0.6651], ["O", 0.1303, 0.9538, 0.8048], ["Ba", 0.168, 0.1421, 0.9274], ["Ti", 0.9557, 0.1232, 0.8183], ["Ba", 0.2018, 0.6412, 0.764], ["Ba", 0.9438, 0.6112, 0.9248], ["O", 0.3319, 0.6629, 0.5895], ["O", 0.6465, 0.8025, 0.5898], ["O", 0.3217, 0.502, 0.7953], ["O", 0.722, 0.9644, 0.7452], ["O", 0.0098, 0.291, 0.9166], ["O", 0.8766, 0.8467, 0.9159], ["Ti", 0.3217, 0.2244, 0.7308], ["Ti", 0.4837, 0.8971, 0.6689], ["O", 0.2358, 0.0199, 0.7291], ["O", 0.8778, 0.2415, 0.8143], ["Ba", 0.7787, 0.4563, 0.8296], ["O", 0.3384, 0.1812, 0.965], ["O", 0.8595, 0.6949, 0.5887], ["O", 0.5581, 0.795, 0.6858], ["Ba", 0.0764, 0.3436, 0.8682], ["Ti", 0.0053, 0.3242, 0.9507], ["Ba", 0.0654, 0.8352, 0.6864], ["Ti", 0.5036, 0.5593, 0.8048], ["O", 0.3337, 0.3356, 0.5762], ["O", 0.4693, 0.6603, 0.6312], ["O", 0.7201, 0.6438, 0.6759], ["O", 0.6802, 0.8326, 0.962], ["Ti", 0.2218, 0.3286, 0.7774], ["O", 0.3167, 0.5569, 0.8836], ["O", 0.5679, 0.069, 0.6821], ["Ti", 0.0132, 0.8539, 0.6021], ["O", 0.4897, 0.9973, 0.9661], ["O", 0.658, 0.3212, 0.5876], ["O", 0.7447, 0.3703, 0.9114], ["O", 0.8904, 0.2774, 0.6914], ["O", 0.9785, 0.4853, 0.5907], ["Ba", 0.466, 0.6465, 0.9287], ["O", 0.7747, 0.3024, 0.6357], ["O", 0.1657, 0.8462, 0.5901], ["O", 0.7417, 0.2571, 0.7616], ["Ba", 0.4707, 0.1237, 0.6229], ["O", 0.2372, 0.1634, 0.7682], ["Ti", 0.4218, 0.499, 0.8687], ["O", 0.6287, 0.69, 0.7824], ["Ba", 0.8237, 0.1077, 0.6519], ["O", 0.9945, 0.9952, 0.9643], ["O", 0.0576, 0.3194, 0.766], ["O", 0.5079, 0.2883, 0.7252], ["Ba", 0.3601, 0.5325, 0.7039], ["O", 0.5643, 0.9379, 0.636], ["Ba", 0.7871, 0.7822, 0.864], ["Ti", 0.0331, 0.4581, 0.687], ["O", 0.9414, 0.076, 0.8518], ["O", 0.4473, 0.7469, 0.7439], ["Ba", 0.3377, 0.1787, 0.8288], ["O", 0.3899, 0.8589, 0.9189], ["O", 0.8058, 0.5654, 0.8757], ["O", 0.5652, 0.5467, 0.8922], ["O", 0.4888, 0.9575, 0.5892], ["Ba", 0.6758, 0.6077, 0.6265], ["Ti", 0.6423, 0.4153, 0.8897], ["Ba", 0.9595, 0.1424, 0.7238], ["O", 0.8404, 0.6863, 0.9634], ["Ba", 0.1423, 0.6527, 0.6296], ["O", 0.2323, 0.2483, 0.7045], ["Ti", 0.6181, 0.7847, 0.7517], ["Ti", 0.4998, 0.3287, 0.9518], ["O", 0.17, 0.8329, 0.9619], ["Ti", 0.8437, 0.8427, 0.9499], ["O", 0.2932, 0.3178, 0.864], ["O", 0.5327, 0.4142, 0.8019], ["O", 0.135, 0.5269, 0.7171], ["O", 0.1521, 0.4592, 0.6616]]}, "definitions": "The barrier for holes is the channel's valence edge less the insulator's, and that for electrons is the insulator's conduction edge less the channel's. By our own rule, the glass's valence edge passes over one filled level for every 20 anions, which in oxides usually puts it 0.2 to 0.7 eV under the highest, and with nitrogen can put it further. Its conduction edge passes over up to as many empty levels that are spread over fewer than ten atoms.", "run_times": ["r²SCAN and HSE06 on the channel's crystal (4 atoms): 11 s on 16 vCPUs (Intel Xeon).", "melt, quench and vibrations of the glass with PET-MAD, 6 runs (100 atoms): 1,839 to 3,179 s each on 4 vCPUs (AMD EPYC).", "r²SCAN relaxation of the glass in the DFT code, 6 runs (100 atoms): 161 to 1,033 s each on 16 vCPUs (AMD EPYC, Intel Xeon).", "levels of the glass in the DFT code, once with HSE06 and twice with dielectric-dependent PBE0, 6 runs (100 atoms): 462 to 707 s each on 16 vCPUs (AMD EPYC, Intel Xeon).", "melt and quench of the insulator on the channel with PET-MAD, 10 runs (277 atoms): 1,230 to 12,108 s each on 16 vCPUs (AMD EPYC, Intel Xeon).", "r²SCAN relaxation of the stack in the DFT code, 10 runs (367 atoms): 346 to 1,459 s each on 16 vCPUs (AMD EPYC, Intel Xeon)."]}